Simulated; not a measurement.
{"formula": "Ba2EuUO6", "space_group": "P2_1/c", "property": "electric field gradients and quadrupole couplings", "method": {"name": "r²SCAN", "program": "dft", "known_error": "In our tests on 74 crystals, none a known magnet or with a U, 83 quadrupole couplings lay typically 10% from the measured ones, but small ones can be far off, and in four salts with nearly degenerate d orbitals Fe's Mössbauer splittings were mostly 1.6 to 3 times too large."}, "notes": ["The gradients are for atoms at rest. Vzz is the tensor's principal value of largest size. A coupling is the size of eQVzz/h, for the isotope's tabulated quadrupole moment Q (Stone, IAEA, INDC(NDS)-0833, 2021). A site's number counts its element's sites in the structure's order.", "Spin–orbit coupling is left out, which can move the gradients at and beside Eu and U. In our tests it moved some heavy elements' by next to nothing, and Bi's in Bi₂Se₃ by over half.", "The gradients are those of the magnetic state, whose order, uneven filling of the orbitals or slight distortion can give a site a gradient or an asymmetry that the structure's symmetry forbids. Where it makes a site's atoms differ, the largest is given. An NQR line leaves out the hyperfine field of that order, which would split it.", "The remaining notes are on the crystal's structure and ground state.", "r²SCAN can make the volume of a compound of divalent Eu 5% too small. It also binds trivalent Eu too weakly, by about 0.6 eV for each Eu atom beyond its usual error, in our test against measurement.", "A partly filled 5f shell has several states in r²SCAN, and a calculation can end in one that is up to 0.1 eV per atom above the lowest, with another gap and another ranking of the magnetic orders.", "The ground state's moments on uranium are the spins alone, without the orbital moments that spin–orbit coupling brings. The real moments on uranium, and their order, may be quite different, or they may vanish.", "r²SCAN can give a metal moments that are too large, or that the real one lacks, and can choose the wrong order."], "caution": "Some of these results are doubtful; see the notes after them.", "structure": {"cell": {"a": 6.232, "b": 6.218, "c": 10.74, "beta": 125.25}, "sites": [["Ba", "4e", 0.2566, 0.024, 0.75], ["Eu", "2a", 0, 0, 0], ["U", "2d", 0.5, 0, 0.5], ["O", "4e", 0.1857, 0.0205, 0.2638], ["O", "4e", 0.2752, 0.7086, 0.0398], ["O", "4e", 0.3376, 0.2329, 0.0448]], "relaxed_in": "r²SCAN", "starting_structure": "a guess, made by putting other elements into another crystal's structure, and relaxing or resizing it with learned potentials"}, "values": {"sites": {"Ba": {"Vzz_1e21_V_per_m2": -7.84, "asymmetry": 0.05, "isotope": "137Ba", "quadrupole_coupling_size_MHz": 44.7, "highest_NQR_line_MHz": 22.4}, "Eu": {"Vzz_1e21_V_per_m2": null}, "U": {"Vzz_1e21_V_per_m2": null}, "O1": {"Vzz_1e21_V_per_m2": 0.7, "asymmetry": 0.74, "Vzz_axis": "at 84° to its shortest bond (to U)", "isotope": "17O", "quadrupole_coupling_size_MHz": 0.431, "highest_NQR_line_MHz": 0.119}, "O2": {"Vzz_1e21_V_per_m2": 0.73, "asymmetry": 0.9, "Vzz_axis": "at 84° to its shortest bond (to U)", "isotope": "17O", "quadrupole_coupling_size_MHz": 0.453, "highest_NQR_line_MHz": 0.122}, "O3": {"Vzz_1e21_V_per_m2": 0.77, "asymmetry": 0.82, "Vzz_axis": "at 81° to its shortest bond (to U)", "isotope": "17O", "quadrupole_coupling_size_MHz": 0.477, "highest_NQR_line_MHz": 0.13}}}, "ground_state": {"method": "r²SCAN", "program": "dft", "energy_above_hull_meV_per_atom": 0, "magnetic_order": "ferromagnetic", "kind_of_order_is_decided_in_this_method": false}, "notes_on_the_results": {"notes": ["In 10²¹ V/m², Vzz comes out as +2.65 (asymmetry 0.74) at Eu. That isn't given as a value, since the f shell isn't half full, and this calculation can't be relied on for which of its orbitals are filled.", "In 10²¹ V/m², Vzz comes out as +7.7 (asymmetry 0.79) at U. That isn't given as a value, since the f shell may be partly filled, and this calculation can't be relied on for which of its orbitals are filled.", "By Löwdin's projections, O1's p orbital along the axis of Vzz holds 1.63 electrons, and the two across it 1.61 each on average; O2's p orbital along the axis of Vzz holds 1.63 electrons, and the two across it 1.61 each on average; O3's p orbital along the axis of Vzz holds 1.63 electrons, and the two across it 1.62 each on average. These counts move charge from anions to cations, so they compare only between sites with like neighbours, and to about 0.03 electron. In our tests an imbalance of under 0.2 electron followed the gradient poorly.", "At Ba, a coarser mesh of k-points may change the gradient by up to a quarter, or by 0.04 × 10²¹ V/m² where it is small.", "Where the asymmetry is near 1, Vzz's sign and axis say little.", "The remaining notes are on the crystal's structure and ground state.", "Learned potentials relaxed some other structures of this formula and put them higher, and DFT didn't calculate them, so one may still be lower.", "Its Eu has a moment of about 6 μB, which marks it as trivalent, or nearly so. The real trivalent ion has no moment in its ground state, since its orbital moment, which is left out here, cancels its spin. r²SCAN also puts its one empty majority-spin 4f level at or just above the Fermi level, which closes any real gap or makes it far too narrow.", "The magnetic order is undecided, since the lowest states are too close to rank with confidence.", "r²SCAN puts europium's filled 4f states too high, which often closes a gap, and then makes its magnetic order unreliable. In that functional the crystal's electrons nearly fill whole bands, so the real one may well be a semiconductor. r²SCAN puts the filled 5f levels of uranium too high and the empty ones too low, which can close a gap, and then makes its magnetic order unreliable. Such salts are usually insulators, so the real crystal may well have a gap."]}, "run_times": {"this_property": ["r²SCAN single point with electric field gradients, 2 runs (20 atoms, spin-polarised): 7.2 min (280 k-points) and 9.1 min (500 k-points) on 16 vCPUs (Intel Xeon).", "r²SCAN single point (20 atoms, 256 k-points, spin-polarised): 5.4 min on 16 vCPUs (Intel Xeon).", "Together these used 5.8 vCPU-hours."]}}